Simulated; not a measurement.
{"formula": "LuAl2", "space_group": "Fd-3m", "property": "relaxed structure and ground state", "method": {"name": "optB86b-vdW", "program": "VASP 6.6.1", "in_general": "The crystal is relaxed with density functional theory in VASP, a plane-wave PAW code, using optB86b-vdW, a nonlocal van der Waals functional, with spin. DFT starts from a learned potential's guess (PET-MAD or PET-OMat) where that lies near the starting structure, and from the starting structure too where the guess goes far. A few collinear magnetic orders are tried wherever a moment survives, and the relaxation keeps the starting symmetry unless such an order lowers it. All this is at 0 K, for perfectly ordered crystals, without zero-point energy, spin–orbit coupling or a Hubbard U. VASP gives the energies, forces and stresses, and our own optimiser moves the atoms and the cell, with the stress corrected for the finite cutoff."}, "structure": {"origin_choice": 2, "cell": {"a": 7.705}, "sites": [["Lu", "8a", 0.125, 0.125, 0.125], ["Al", "16d", 0.5, 0.5, 0.5]], "relaxed_in": "optB86b-vdW", "starting_structure": "a calculated one from the Materials Project", "before_relaxation": {"space_group": "Fd-3m", "origin_choice": 2, "cell": {"a": 7.712}, "sites": [["Lu", "8a", 0.125, 0.125, 0.125], ["Al", "16d", 0.5, 0.5, 0.5]]}}, "values": {"volume_Å3_per_atom": 19.06, "density_g_per_cm3": 6.65, "formation_energy_eV_per_atom": -0.495, "band_gap_eV": 0.0, "magnetic_order": "none"}, "notes_on_the_results": {"notes": ["Relaxed LuAl₂: space group Fd-3m, 6 atoms in the primitive cell, 19.06 Å³ per atom, 6.65 g/cm³", "Neighbours: Lu has 12 Al at 3.19 Å and 4 Lu at 3.34 Å. Al has 6 Al at 2.72 Å and 6 Lu at 3.19 Å [icosahedron].", "Formation energy: −0.495 eV per atom, from hcp Lu (space group P6_3/mmc) and fcc Al (space group Fm-3m).", "Magnetism: no moments. No lower state came from starting with parallel spins.", "Band gap (optB86b-vdW): none, so it is a metal. The density of states at the Fermi level, averaged over about 0.1 eV, is 0.63 per eV per atom."]}, "run_times": {"this_calculation": ["VASP, optB86b-vdW single point, 4 runs (6 atoms): from 21 s (4×4×4 k-mesh, spin-polarised, light settings) to 41 s (6×6×6 k-mesh, spin-polarised, light settings) on 16 vCPUs (Intel Xeon), summing to 1.9 min.", "The learned potential PET-OMat, finite-difference Hessian to precondition DFT's relaxation (6 atoms): 11 s on 4 vCPUs (AMD EPYC).", "VASP, optB86b-vdW relaxation (6 atoms, 6×6×6 k-mesh, 2 steps): 52 s on 16 vCPUs (Intel Xeon).", "VASP, optB86b-vdW single point with band energies (6 atoms, 7×7×7 k-mesh, bands at 45 k-points): 41 s on 16 vCPUs (Intel Xeon).", "Together these used 56 vCPU-minutes."]}}